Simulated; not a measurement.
{"formula": "Zr2Pd3Pt3", "space_group": "Pmmm", "property": "relaxed structure and formation energy", "method": {"name": "r²SCAN", "program": "our DFT code", "known_error": "On alloys and other crystals with few anions or none in our tests, it missed measured formation enthalpies by 0.05 eV per atom and volumes by 1.5% on average. Its competing phases and elements may have used any of our builds. Put on one zero, their energies agreed within 0.13 meV per atom in nine of ten, but about one magnetic run in fifty ended in another state."}, "notes": ["A learned potential took the relaxation's first steps, and DFT finished it. No distortion of lower symmetry was looked for, except any that an order of spins or orbitals brings, so the crystal may be unstable against one.", "The values with spin–orbit coupling rest on a further run, with no atom moved. All the others leave it out. In our tests on six compounds, our DFT code and VASP differed by 0.01 eV per atom on average in the coupling's effect on the formation energy.", "The hull is built from a list of measured and predicted phases of these elements, in the same method. Most of those were relaxed by a learned potential and then loosely by DFT, which in a few left the potential's cell as it was.", "In our tests the cohesive energies of 22 transition metals missed by 0.4 eV per atom on average, and a compound carries its elements' errors in proportion.", "The states at the Fermi level are averaged over about 0.1 eV.", "A label such as Pd1 counts that element's sites, in the structure's order.", "The formation energy is relative to ω-Zr (lower in r²SCAN than its usual form), fcc Pd (ferromagnetic in r²SCAN, unlike the real metal; the moments lower that metal by about 10 meV per Pd atom) and fcc Pt.", "Our list of phases has no other structure of this formula, so none was compared."], "structure": {"cell": {"a": 4.011, "b": 4.034, "c": 7.969}, "sites": [["Zr", "2q", 0, 0, 0.2507], ["Pd", "1e", 0, 0.5, 0], ["Pd", "2t", 0.5, 0.5, 0.2492], ["Pt", "1b", 0.5, 0, 0], ["Pt", "1d", 0.5, 0, 0.5], ["Pt", "1g", 0, 0.5, 0.5]], "relaxed_in": "r²SCAN", "before_relaxation": {"source": "a calculated one from the Alexandria database", "space_group": "Pmmm", "cell": {"a": 4.042, "b": 4.073, "c": 8.019}, "sites": [["Zr", "2q", 0, 0, 0.2509], ["Pd", "1e", 0, 0.5, 0], ["Pd", "2t", 0.5, 0.5, 0.2492], ["Pt", "1b", 0.5, 0, 0], ["Pt", "1d", 0.5, 0, 0.5], ["Pt", "1g", 0, 0.5, 0.5]]}}, "values": {"formation_energy_eV_per_atom": -0.988, "energy_above_hull_meV_per_atom": 3, "cohesive_energy_eV_per_atom": 6.08, "band_gap_eV": 0.0, "states_at_fermi_level_per_eV_per_atom": 0.15, "unenhanced_sommerfeld_coefficient_mJ_per_K2_per_mol_of_atoms": 0.35, "density_g_per_cm3": 14.0, "volume_Å3_per_atom": 16.12, "magnetic_order": "none", "formation_energy_with_spin_orbit_eV_per_atom": -0.971, "band_gap_with_spin_orbit_eV": 0.0, "states_at_fermi_level_with_spin_orbit_per_eV_per_atom": 0.14, "dimensions_of_bonding": 3, "is_polar": false, "nearest_neighbours_Å": {"Pd–Pd": 2.82, "Zr–Pt": 2.82, "Pd–Pt": 2.83}, "neighbours": {"Zr": "6 Pt (2 at 2.82 and 4 at 2.83 Å) and 6 Pd at 2.84 Å [cuboctahedron]", "Pd1": "4 Pd at 2.82 Å, 4 Zr at 2.84 Å and 4 Pt at 2.84 Å [cuboctahedron]", "Pd2": "2 Pd at 2.82 Å, 6 Pt (4 at 2.83 and 2 at 2.84 Å) and 4 Zr at 2.84 Å [cuboctahedron]", "Pt1": "4 Zr at 2.83 Å and 8 Pd (4 at 2.83 and 4 at 2.84 Å) [cuboctahedron]", "Pt2": "4 Zr at 2.82 Å, 4 Pd at 2.84 Å and 4 Pt at 2.84 Å [cuboctahedron]", "Pt3": "4 Pd at 2.83 Å, 4 Zr at 2.83 Å and 4 Pt at 2.84 Å [cuboctahedron]"}, "shortest_distances_of_other_pairs_Å": {"Zr–Zr": 3.97}, "lowest_mixture_of_other_formulas": [{"formula": "ZrPd2Pt", "space_group": "Cmcm", "share_of_atoms": 0.5, "formation_energy_eV_per_atom": -0.946, "structure_is_from": "OQMD"}, {"formula": "ZrPdPt2", "space_group": "P4/mmm", "share_of_atoms": 0.5, "formation_energy_eV_per_atom": -1.035, "structure_is_from": "OQMD"}], "energy_above_that_mixture_meV_per_atom": 3}, "notes_on_the_results": {"notes": ["No lower state came from starting with parallel spins.", "It has no gap, as the valence and conduction bands overlap, by at least 0.45 eV.", "With spin–orbit coupling it has no gap, as the valence and conduction bands overlap by at least 0.35 eV. Without it there is none, as they overlap by at least 0.45 eV. The two overlaps come from different k-points, so a change in them needn't all be the coupling's."]}, "run_times": {"relaxation_and_ground_state": ["The learned potential PET-MAD, first guess at the structure, which DFT may not use (8 atoms): 12 s on 4 vCPUs (AMD EPYC).", "Our DFT code, r²SCAN single point, 5 runs (8 atoms): from 12 s (64 k-points, spin-polarised) to 24 s (648 k-points) on 4 vCPUs (AMD EPYC), summing to 82 s.", "Our DFT code, r²SCAN relaxation (8 atoms, 294 k-points, 4 steps): 7 s on 16 vCPUs (AMD EPYC).", "Our DFT code, r²SCAN single point with band energies, 2 runs (8 atoms, 392 k-points): 10 s (bands at 292 k-points) and 17 s (bands at 927 k-points) on 16 vCPUs (AMD EPYC).", "Our DFT code, r²SCAN single point with band energies, 2 runs (8 atoms, 392 k-points): 12 s (bands at 15 k-points) and 16 s (bands at 33 k-points) on 4 vCPUs (AMD EPYC).", "Our DFT code, r²SCAN single point with density of states (8 atoms, 144 k-points, 1,152-point k-mesh for the density of states): 26 s on 4 vCPUs (AMD EPYC).", "Our DFT code, r²SCAN+SOC single point with density of states (8 atoms, 144 k-points, 1,152-point k-mesh for the density of states): 27 s on 16 vCPUs (AMD EPYC).", "Our DFT code, r²SCAN+SOC single point with band energies (8 atoms, 144 k-points, bands at 14 k-points): 14 s on 16 vCPUs (AMD EPYC).", "Together these used 30 vCPU-minutes."]}}